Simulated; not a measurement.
{"property": "binding of a point defect to a dislocation", "host": "Si", "host_structure": "diamond-cubic", "dislocation": "Frank partial of vacancy type", "burgers_vector": "1/3⟨111⟩, 3.14 Å long", "line": "⟨110⟩", "fault_plane": "{111}", "form": "5/7 ring, with every atom fourfold (rings as seen along the line), which in r²SCAN lies 0.07 eV/Å above the lowest form found", "defect": "Ni in place of Si", "series": ["Substitutes for Si, and its vacancy, at the Frank partial of vacancy type in Si, by defect", "Ni in place of Si at the dislocations of Si, by dislocation", "Substitutional Ni at the Frank partial of vacancy type in diamond-cubic elements, by host"], "definition": "The defect's energy in the perfect crystal less that at its best place found at the core, each over the same cell without it, so that a positive value means attraction. The defect is defined by the atoms added and removed, and may take any shape. The main value has the Fermi level at the middle of each method's own gap, and on each side the charge that HSE06 makes stable there, among those found. The cores' own bands keep their filling.", "cell": "A periodic cell of 616 atoms, 15.4 Å long along the line, has two straight dislocations of opposite sign, joined by a ribbon of intrinsic stacking fault. Each lies 16 Å from the nearest other, and the cell was strained to cancel its mean stress, except along the line. One dislocation takes the defect.", "method": "Plane-wave PAW DFT in our DFT code, at 0 K, with no vibrations or spin–orbit coupling. Every run has a cutoff of 330 eV (the middle of its fade, and below the program's default for many elements) and Gaussian smearing of 0.01 eV. r²SCAN relaxed the structures, at its own lattice. The values in HSE06 and a dielectric-dependent r²SCAN hybrid (8.5% exact exchange, which is 1/ε∞ in r²SCAN) are single points on those. Each supercell's energy follows our DFT code's search for lower electronic states, magnetic ones included. The reference is a perfect supercell of 576 atoms with the same length along the line. Forces are under 0.02 eV/Å, at the k-point (¼, ¼, ¼). Charged cells have Kumagai and Oba's correction, with r²SCAN's static permittivity (a mean of 11.7), and the two cells are aligned by the potential at the atoms farthest from the cores. A charge counts only where our own test finds its carriers bound to the defect, and not spread through the cell or along a core. A carrier that only a hybrid's own relaxation would trap is missed.", "search": "At the core the learned potential PET-OMat made 65 relaxations, from unlike sites and from random leaps. At each charge of the main search another learned potential relaxed 45 starts. DFT relaxed 20 structures: the lowest of those and some sites picked for their strain or bonding, and at other charges its own lowest and some with a bond opened. The perfect crystal was searched likewise, with 11 in DFT.", "known_errors": "This kind of calculation missed its small check against measurements. In Si, r²SCAN binds neutral O 44% and neutral B 90% more strongly than measured, and neutral Au 53% more weakly, though measurements average over sites. A weaker check of sites, mostly against images of nitride alloys, passed with 9 of 10: in eight cases in GaN, AlN and diamond (four from one experiment) r²SCAN puts the solute on the observed side of the core, as its size alone would, and in GaN it picks the dislocation that gathers more Al, but not the one that gathers more Mg. Binding energies in other hosts, and the charge levels, are unchecked. In 15 repeats, a cell with 1.8 times the atoms changed r²SCAN's binding by 0.025 eV (3%) on average, and by up to 0.08 eV (20%) for a charged dopant in GaAs. In 5, a longer line changed it by 0.016 eV (1%) on average. In 29 random cases, two searches from different seeds, one twice as wide and neither with exchanges of atoms, gave main values within 0.05 eV in 25. For a vacancy and an interstitial in SiC they differed by 0.6 and 0.7 eV (19 and 66%). In 6 cases the energy at some charge differed by over 0.1 eV, so the other charges and the levels are less sure. On 67 bindings in 14 semiconductors, r²SCAN in VASP differed by 0.024 eV (2%) on average, and at most by 0.18 eV (43%), for Cu in InP. That leaves out five in which VASP ended in another spin state, and those in which it gave no value. In 58 tests of r²SCAN, PBEsol and RPBE on small cells, these settings gave forces within 0.5% of those at 600 eV with the default cores.", "charge": {"at_the_core": 0, "in_the_perfect_crystal": -1}, "binding_energy_eV": {"r²SCAN": 1.96, "HSE06": 2.16, "dielectric-dependent r²SCAN hybrid": 1.98}, "agreement": "All find attraction. They span 0.20 eV, or 10% of their mean size.", "by_charge": {"+2": {"r²SCAN at the core": "6 Si at 2.24–2.42 Å, 0.0 μB, but not stable while the clean core is neutral, so the core itself may hold these carriers", "r²SCAN in the perfect crystal": "4 Si at 2.27 Å, 0.0 μB, and metastable, as freeing carriers to a band gains 0.09 eV"}, "+1": {"r²SCAN at the core": "6 Si at 2.23–2.42 Å, 1.0 μB, but not stable while the clean core is neutral, so the core itself may hold these carriers", "r²SCAN in the perfect crystal": "4 Si at 2.26–2.27 Å, 1.0 μB"}, "0": {"r²SCAN at the core": "5 Si at 2.18–2.48 Å, 0.0 μB", "r²SCAN in the perfect crystal": "4 Si at 2.23–2.26 Å, 0.0 μB", "binding_eV": {"r²SCAN": 1.92, "HSE06": 2.16}}, "−1": {"r²SCAN at the core": "6 Si at 2.21–2.43 Å, 1.0 μB", "r²SCAN in the perfect crystal": "4 Si at 2.25 Å, 3.0 μB", "binding_eV": {"r²SCAN": 1.85, "HSE06": 1.87}}, "−2": {"r²SCAN at the core": "5 Si at 2.18–2.45 Å, 0.0 μB", "r²SCAN in the perfect crystal": "4 Si at 2.22–2.23 Å, 2.0 μB, and metastable, as freeing carriers to a band gains 0.14 eV"}}, "charge_levels": {"about": "Transitions between the charges that count, in eV above the perfect crystal's valence edge, so with no shallow, hydrogen-like ones. HSE06 has only the charges that r²SCAN makes stable in or near its gap, at the core or in the crystal. The core's are given only within the window in which the clean core stays neutral, as judged by the clean array's bands and by opening a bond to trap two carriers.", "r²SCAN": {"crystal's_gap": 0.77, "in_the_perfect_crystal": {"+1/0": 0.09, "0/−1": 0.42}, "window": [0.15, 0.54], "at_the_core": {"0/−1": 0.49}, "binding_eV_with_the_Fermi_level_at_the_window's_ends": [1.92, 1.85]}, "HSE06": {"crystal's_gap": 1.15, "in_the_perfect_crystal": {"+1/0": 0.12, "0/−1": 0.57, "−1/−2": 1.09}, "window": [0.17, 0.92], "at_the_core": {"0/−2": 0.84}, "binding_eV_with_the_Fermi_level_at_the_window's_ends": [2.16, 1.98]}}, "by_place": {"about": "r²SCAN's binding at each unlike place that it relaxed, with the charge 0 there and in the perfect crystal.", "columns": ["x from the core's middle (Å)", "y", "the clean site's volume (% over the crystal's)", "nearest atoms", "binding (eV)"], "rows": [[-0.3, 0.9, -5.0, "5 Si at 2.18–2.48 Å", 1.92], [0.2, -0.2, -3.4, "6 Si at 2.22–2.43 Å", 1.88], [-0.8, -0.2, -5.0, "6 Si at 2.20–2.42 Å", 1.6], [-2.7, 1.0, -10.0, "4 Si at 2.13–2.24 Å", 1.4], [2.6, 2.5, 9.8, "4 Si at 2.27–2.43 Å", 0.51], [-7.3, 10.7, 0.2, "4 Si at 2.24–2.28 Å, with 2 μB, for 0 in the crystal", 0.11, "between the dislocations"]]}, "structures_in_r²SCAN": {"about": "Of the main states. Atoms are given in Å from the guest, with z along the line, and at the core y normal to {111}. The crystal's nearest neighbours are 2.36 Å apart. A Löwdin charge depends on its basis, and suits only a comparison of the two places.", "clean_core": {"period_ang": 3.85, "in_7.70_ang_of_line": {"rings_of_3_4_5_or_7_atoms": {"5": 4, "7": 6}, "atoms_without_their_four_usual_neighbours": {}}, "shortest_and_longest_bonds_ang": {"Si–Si": [2.26, 2.56]}, "least_and_greatest_bond_angle_deg": [85, 134]}, "at_the_core": {"ang_from_the_core's_middle": 1.0, "side": "level with its middle", "clean_site's_Voronoi_volume_percent_over_the_crystal's": -5.0, "clean_site's_neighbours": {"Si": 4}, "electron's_potential_energy_at_the_clean_site_over_the_far_atoms'_eV": 0.25, "nearest_atoms": "5 Si at 2.18–2.48 Å", "ang_off_its_site": 0.59, "host_atoms_that_moved_over_0.3_bonds": 0, "Lowdin_charge_e": 0.54, "moment_added_to_the_cell_muB": 0.0, "atoms": ["Ni 0.00 0.00 0.00", "Si -0.10 -0.88 -1.99", "Si -0.58 2.21 -0.25", "Si 0.14 -1.04 2.06", "Si -2.30 0.17 -0.17", "Si 1.78 -1.63 -0.55", "Si 1.80 2.54 -0.43", "Si -2.56 -2.16 -0.24", "Si 3.15 -0.82 1.28", "Si -1.49 -2.73 1.74", "Si 2.94 1.67 1.48", "Si -1.51 -2.77 -2.23", "Si 2.87 -0.83 -2.62", "Si -0.49 0.16 3.94", "Si -1.44 3.32 1.68", "Si -0.66 0.28 -3.94", "Si -3.62 0.71 1.70", "Si 2.90 1.67 -2.42", "Si 2.07 -1.90 3.09"]}, "in_the_perfect_crystal": {"nearest_atoms": "4 Si at 2.25 Å", "ang_off_its_site": 0.0, "host_atoms_that_moved_over_0.3_bonds": 0, "Lowdin_charge_e": 0.61, "moment_added_to_the_cell_muB": 3.0, "guest's_Hirshfeld_moment_muB": 1.0, "charge_correction_eV": 0.07, "atoms": ["Ni 0.00 0.00 0.00", "Si 0.00 2.25 0.00", "Si 1.06 -0.75 -1.84", "Si 1.06 -0.75 1.84", "Si -2.12 -0.75 0.00", "Si -1.10 3.12 -1.90", "Si 3.30 -0.01 -1.92", "Si -3.31 -0.01 -1.90", "Si 3.30 -0.01 1.92", "Si -1.10 3.13 1.90", "Si -3.31 -0.01 1.90", "Si 2.19 3.13 0.00", "Si 1.11 -3.11 -1.92", "Si 1.11 -3.11 1.92", "Si 0.01 -0.01 3.82", "Si -2.22 -3.11 0.00", "Si 0.01 -0.01 -3.82"]}}, "run_times": ["r²SCAN relaxation of the host alone in the dipole's cell, with a search for lower electronic states, in our DFT code (616 atoms): 462 s on 32 vCPUs (AMD EPYC).", "a search of a defect's sites and shapes, with the learned potential PET-OMat, 2 runs (576 to 616 atoms): 108 to 295 s each on 16 vCPUs (AMD EPYC).", "r²SCAN relaxation of the defect in the dipole's cell, with a search for lower electronic states, in our DFT code, 20 runs (616 atoms): 51 to 104 s each on one H100.", "relaxations with a learned potential, and not DFT, 10 runs (576 to 616 atoms): 5 to 13 s each on one shared H100.", "r²SCAN relaxation of the host after the guest has left, in the dipole's cell, with a search for lower electronic states, in our DFT code, 3 runs (616 atoms): 32 to 44 s each on one H100.", "HSE06 single point of the defect in the dipole's cell, with a search for lower electronic states, in our DFT code, 4 runs (616 atoms): 72 to 78 s each on one H100.", "HSE06 single point of the host alone in the dipole's cell, with a search for lower electronic states, in our DFT code (616 atoms): 51 s on one H200.", "r²SCAN relaxation of carriers that the clean core traps, in the dipole's cell, with a search for lower electronic states, in our DFT code, 2 runs (616 atoms): 401 to 707 s each on 32 vCPUs (AMD EPYC).", "dielectric-dependent r²SCAN hybrid single point of the defect in the dipole's cell, with a search for lower electronic states, in our DFT code (616 atoms): 81 s on one H100.", "dielectric-dependent r²SCAN hybrid single point of the host alone in the dipole's cell, with a search for lower electronic states, in our DFT code (616 atoms): 67 s on one H200.", "r²SCAN relaxation of the host alone in the perfect supercell, with a search for lower electronic states, in our DFT code (576 atoms): 321 s on 32 vCPUs (AMD EPYC).", "r²SCAN relaxation of the defect in the perfect supercell, with a search for lower electronic states, in our DFT code, 11 runs (576 atoms): 51 to 112 s each on one H100.", "HSE06 single point of the defect in the perfect supercell, with a search for lower electronic states, in our DFT code, 5 runs (576 atoms): 77 to 140 s each on one H100.", "HSE06 single point of the host alone in the perfect supercell, with a search for lower electronic states, in our DFT code (576 atoms): 47 s on one H100.", "dielectric-dependent r²SCAN hybrid single point of the defect in the perfect supercell, with a search for lower electronic states, in our DFT code (576 atoms): 77 s on one H100.", "dielectric-dependent r²SCAN hybrid single point of the host alone in the perfect supercell, with a search for lower electronic states, in our DFT code (576 atoms): 56 s on one H200."]}